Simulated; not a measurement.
{"formula": "SrAg2Ga", "space_group": "P6_3/mmc", "property": "plasma frequency and Fermi velocity", "method": {"name": "r²SCAN", "program": "The DFT code and BoltzTraP2 26.3.1", "known_error": "In our tests on 28 metals, its plasma frequencies missed the measured ones by 13% in the median and were mostly too high, most of all in the magnets Fe and FeSn, at 1.7 and 2.6 times the measured."}, "notes": ["BoltzTraP2 interpolated the bands from 1386 irreducible k-points. The sums over the Fermi surface are at 300 K, without spin–orbit coupling. The plasma frequency is Drude's, unscreened. All electrons are taken to have one mean free path λ, which isn't calculated. Correlations that make electrons heavier are left out."], "caution": "The crystal's structure or ground state is in some doubt; see the notes after the results.", "values": {"plasma_frequency_eV": 5.85, "rms_fermi_velocity_1e5_m_per_s": 8.41, "resistivity_times_mean_free_path_1e-16_ohm_m2": 13.0, "lowest_plasma_frequency_eV": 3.05, "highest_plasma_frequency_eV": 6.84, "resistivity_times_mean_free_path_along_best_axis_1e-16_ohm_m2": 9.99, "resistivity_times_mean_free_path_along_worst_axis_1e-16_ohm_m2": 33.6}, "structure": {"cell": {"a": 4.57, "c": 10.75}, "sites": [["Sr", "2c", "1/3", "2/3", 0.25], ["Ag", "4f", "1/3", "2/3", 0.5511], ["Ga", "2a", 0, 0, 0]], "relaxed_in": "r²SCAN", "starting_structure": "a guess, made by putting other elements into a known structure and scaling its cell"}, "ground_state": {"method": "r²SCAN", "program": "dft", "energy_above_hull_meV_per_atom": 86, "magnetic_order": "none"}, "notes_on_the_results": {"notes": ["The plasma frequency is 6.84 eV in the ab plane and 3.05 along c, with a root mean square of 5.85. On their own k-mesh, these sums have 0.45 states per eV and atom at the Fermi level.", "The resistivity times λ is 9.99 × 10⁻¹⁶ Ω m² in the ab plane and 33.6 along c, with a harmonic mean of 13.0.", "The remaining notes are on the crystal's structure and ground state.", "The crystal's relaxation moved far from the starting structure.", "Another structure of this formula, one from Alexandria in space group Pnma, lies 37 meV per atom below the crystal."]}, "run_times": {"this_property": ["r²SCAN single point with band energies, 2 runs (8 atoms, 324 k-points): 17 s (bands at 42 k-points) and 25 s (bands at 108 k-points) on 4 vCPUs (Intel Xeon).", "r²SCAN single point with band energies, 7 runs (8 atoms, 324 k-points): from 8 s (bands at 220 k-points) to 27 s (bands at 1,386 k-points) on 16 vCPUs, summing to 96 s.", "BoltzTraP2, band interpolation and Boltzmann transport, 5 runs (8 atoms, 6 bands): from 8 s (42 irreducible k-points) to 23 s (1,386 irreducible k-points) on 4 vCPUs (AMD EPYC), summing to 64 s.", "Together these used 33 vCPU-minutes."]}}